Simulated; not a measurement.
{"formula": "AuVTe4", "space_group": "P2_1/c", "property": "plasma frequency and Fermi velocity", "method": {"name": "r²SCAN+rVV10", "program": "The DFT code and BoltzTraP2 26.3.1", "known_error": "In our tests on 28 metals, its plasma frequencies missed the measured ones by 13% in the median and were mostly too high, most of all in the magnets Fe and FeSn, at 1.7 and 2.6 times the measured."}, "notes": ["BoltzTraP2 interpolated the bands from 500 irreducible k-points. The sums over the Fermi surface are at 300 K, without spin–orbit coupling. The plasma frequency is Drude's, unscreened. All electrons are taken to have one mean free path λ, which isn't calculated. Correlations that make electrons heavier are left out.", "These are the figures of the magnetic order that is given, and can change much with that order.", "The remaining notes are on the crystal's structure and ground state.", "r²SCAN+rVV10 can give a metal moments that are too large, or that the real one lacks, and can choose the wrong order."], "caution": "The crystal's structure or ground state is in some doubt; see the notes after the results.", "values": {"plasma_frequency_eV": 1.7, "rms_fermi_velocity_1e5_m_per_s": 2.9, "resistivity_times_mean_free_path_1e-16_ohm_m2": 62.6, "lowest_plasma_frequency_eV": 1.19, "highest_plasma_frequency_eV": 1.98, "resistivity_times_mean_free_path_along_best_axis_1e-16_ohm_m2": 46.9, "resistivity_times_mean_free_path_along_worst_axis_1e-16_ohm_m2": 112, "spin_polarisation_of_current_percent": -27}, "structure": {"cell": {"a": 6.746, "b": 6.816, "c": 6.79, "beta": 90.56}, "sites": [["Au", "2a", 0, 0, 0], ["V", "2d", 0.5, 0, 0.5], ["Te", "4e", 0.1306, 0.1113, 0.6135], ["Te", "4e", 0.3924, 0.6291, 0.6252]], "relaxed_in": "r²SCAN+rVV10", "starting_structure": "a calculated one from the Alexandria database"}, "ground_state": {"method": "r²SCAN+rVV10", "program": "dft", "energy_above_hull_meV_per_atom": 52, "magnetic_order": "ferromagnetic"}, "notes_on_the_results": {"notes": ["The plasma frequency is 1.98 eV along b, 1.83 at 8° from c and 1.19 at 8° from the normal to the bc plane, with a root mean square of 1.70.", "The resistivity times λ is 46.9 × 10⁻¹⁶ Ω m² along b, 56.5 at 6° from c and 112 at 6° from the normal to the bc plane, with a harmonic mean of 62.6.", "The mean plasma frequency is 1.03 eV for the majority spin and 1.35 eV for the minority spin, which add in squares. In these sums the two spins have 0.28 and 0.06 states per eV and atom, with root-mean-square velocities of 1.95 and 5.34 × 10⁵ m/s. With one relaxation time, the current's spin polarisation is 27%, in favour of the minority spin.", "The remaining notes are on the crystal's structure and ground state.", "Another structure of this formula, one built by analogy with a form of AuCrTe₄, in space group P2/m, lies 17 meV per atom below the crystal."]}, "run_times": {"this_property": ["r²SCAN+rVV10 single point with band energies, 5 runs (12 atoms, 288 k-points, spin-polarised): from 55 s (bands at 78 k-points) to 2.1 min (bands at 320 k-points) on 16 vCPUs (Intel Xeon), summing to 6.7 min.", "BoltzTraP2, band interpolation and Boltzmann transport, 3 runs (12 atoms, 8 bands): from 3 s (78 irreducible k-points) to 4 s (500 irreducible k-points) on 4 vCPUs (AMD EPYC), summing to 10 s.", "Together these used 1.8 vCPU-hours."]}}